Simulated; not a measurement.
{"formula": "BaAu", "space_group": "Pnma", "property": "vacancy", "of": {"defect": "Au vacancy", "charge": 0}, "method": {"name": "r²SCAN supercell, relaxed in a fixed cell", "program": "dft", "known_error": "In 25 pure metals the vacancy's energy was 0.3 eV from the measured one on average and up to 1.1 eV off; no alloy or metallic compound was checked, and of magnetic compounds only two oxides, whose O vacancies were 0.3 and 0.9 eV too high."}, "notes": ["It is in a supercell of 48 atoms that repeats every 10.5 Å.", "Its cell was run without spin, so no moment was looked for.", "In the compound the chemical potential of Au is at most its element's, and wherever it is lower, the vacancy costs less by as much.", "The values leave out spin–orbit coupling."], "structure": {"cell": {"a": 8.364, "b": 5.002, "c": 6.403}, "sites": [["Ba", "4c", 0.1857, 0.25, 0.14], ["Au", "4c", 0.0381, 0.25, 0.6378]], "relaxed_in": "r²SCAN", "starting_structure": "a measured one from the Crystallography Open Database"}, "values": {"formation_energy_with_its_atom_put_in_its_element_eV": 1.57, "the_same_with_no_atom_moved_eV": 1.61, "element_as": "fcc Au (space group Fm-3m)", "change_of_net_moment_muB": null}, "ground_state": {"method": "r²SCAN", "program": "dft", "energy_above_hull_meV_per_atom": 0, "magnetic_order": "none"}, "notes_on_the_results": {"notes": ["Relaxing moves the nearest atoms: 2 Au by 0.06 Å outwards; 7 Ba by between 0.03 Å inwards and 0.10 Å outwards.", "A learned potential (PET-OMat) gave DFT its first guess, and found no other low minimum by pushing the atoms around this vacancy."]}, "run_times": {"this_property": ["The learned potential PET-OMat, relaxations of a supercell with a vacancy (47 atoms, 1 defect position): 21 s on 16 vCPUs (Intel Xeon).", "r²SCAN relaxation in a fixed cell, 2 runs (16 k-points, 4 steps): 64 s (47 atoms) and 66 s (48 atoms) on 16 vCPUs (AMD EPYC).", "r²SCAN single point, 3 runs: from 5 s (8 atoms, 96 k-points) to 1.8 min (47 atoms, 16 k-points) on 4 vCPUs, summing to 2.2 min.", "r²SCAN single point (47 atoms, 96 k-points): 3.0 min on 16 vCPUs (AMD EPYC).", "Together these used 97 vCPU-minutes.", "Its runs, timed or not, include those on the perfect crystal, but not any shared ones behind its element's energy."]}}